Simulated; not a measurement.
{"formula": "Pd2ZrAl", "space_group": "Fm-3m", "property": "relaxed structure and ground state", "method": {"name": "AM05", "program": "VASP 6.6.1", "in_general": "The crystal is relaxed with density functional theory in VASP, a plane-wave PAW code, using AM05, a GGA functional, with spin. DFT starts from a learned potential's guess (PET-MAD or PET-OMat) where that lies near the starting structure, and from the starting structure too where the guess goes far. A few collinear magnetic orders are tried wherever a moment survives, and the relaxation keeps the starting symmetry unless such an order lowers it. All this is at 0 K, for perfectly ordered crystals, without zero-point energy, spin–orbit coupling, a Hubbard U or long-range dispersion forces. VASP gives the energies, forces and stresses, and our own optimiser moves the atoms and the cell, with the stress corrected for the finite cutoff."}, "values": {"volume_Å3_per_atom": 16.24, "density_g_per_cm3": 8.46, "band_gap_eV": 0.0, "magnetic_order": "none"}, "structure": {"cell": {"a": 6.381}, "sites": [["Pd", "8c", 0.25, 0.25, 0.25], ["Zr", "4a", 0, 0, 0], ["Al", "4b", 0.5, 0.5, 0.5]], "relaxed_in": "AM05", "starting_structure": "a calculated one from the Materials Project", "before_relaxation": {"space_group": "Fm-3m", "cell": {"a": 6.425}, "sites": [["Pd", "8c", 0.25, 0.25, 0.25], ["Zr", "4a", 0, 0, 0], ["Al", "4b", 0.5, 0.5, 0.5]]}}, "notes_on_the_results": {"notes": ["Relaxed Pd₂ZrAl: space group Fm-3m, 4 atoms in the primitive cell, 16.24 Å³ per atom, 8.46 g/cm³", "Neighbours: Pd has 4 Zr at 2.76 Å, 4 Al at 2.76 Å and 6 Pd at 3.19 Å. Zr has 8 Pd at 2.76 Å and 6 Al at 3.19 Å. Al has 8 Pd at 2.76 Å and 6 Zr at 3.19 Å.", "Elemental Zr couldn't be calculated in AM05, so there is no formation energy.", "Magnetism: no moments. No lower state came from starting with parallel spins.", "Band gap (AM05): none, so it is a metal. The density of states at the Fermi level, averaged over about 0.1 eV, is 0.69 per eV per atom."]}, "run_times": {"this_calculation": ["VASP, AM05 single point, 3 runs (4 atoms, light settings): from 11 s (7×7×7 k-mesh) to 21 s (4×4×4 k-mesh, spin-polarised) on 16 vCPUs, summing to 48 s.", "The learned potential PET-OMat, finite-difference Hessian to precondition DFT's relaxation, 2 runs (4 atoms): 9 to 10 s each on 4 vCPUs (Intel Xeon).", "VASP, AM05 relaxation, 2 runs (4 atoms, 3 steps): 46 s (7×7×7 k-mesh) and 66 s (12×12×12 k-mesh) on 16 vCPUs (Intel Xeon).", "VASP, AM05 single point with band energies (4 atoms, 9×9×9 k-mesh, bands at 72 k-points): 27 s on 16 vCPUs (Intel Xeon).", "Together these used 51 vCPU-minutes."]}}